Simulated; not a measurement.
{"series": "infrared bands: elimination from an adsorbed fragment, as the site's atoms change (reaction: SiH₃* → SiH* + H₂(g); crystal: Si; face: (110); cover of the other sites: H; site: two bonded surface atoms)", "what_changes": "the site's atoms", "about": "These values are gathered from the members' own records, and the series may have further members that aren't given here. A pair of members is compared in the methods that have both. The methods disagree on it if two put it in opposite orders, each by more than any stated margin, and it's otherwise too close to tell if one is within that margin. Signs are counted likewise. A percentage is null where the mean size is within the margin. Agreement between methods doesn't show that they're right.", "quantities": [{"quantity": "the harmonic wavenumber of the mean M–H stretch of MH, after the step, in cm⁻¹", "methods_and_checks": ["Plane-wave PAW DFT on slabs in VASP 6.6.1, with each method's force constants at its own minimum, for the atoms around the named group alone. In the quantity's name, M stands for an added group's central atom, A for one of the face's own atoms other than C, N, O or a chalcogen, and Hal for a halogen. A mean is over r²SCAN+rVV10's modes of that motion, by our code's assignment, whatever their phase or intensity, so neither it nor a highest mode need be where a member's band peaks. The other methods' modes are matched to those. Anharmonicity, which these values lack, lowers a stretch of H by about 4%, or more if it's hydrogen-bonded. Against 31 measured bands of groups on semiconductors, r²SCAN+rVV10's wavenumbers (with anharmonicity for stretches of H, and otherwise harmonic) are a median 0.6% off, or 12 cm⁻¹, with 12 too high. 30 are within 6%, and the worst is 7% off. Of 23 differences of 20 cm⁻¹ or more between like bands, 23 have the right sign, and their median error is 30%. That passed our marks, which were a median of 2.5%, nine in ten within 6%, four signs in five, and differences to 50%."], "members": [{"member": "at two bonded surface atoms (Ge–SiH₃ and Ge–H)", "note": "Here it's the mean Si–H stretch of SiH on Ge.", "r²SCAN+rVV10": 2020.0, "rev-vdW-DF2": 1938.0, "PBEsol": 1935.0}, {"member": "at two bonded surface atoms (Si–SiH₃ and Si–H)", "note": "Here it's the mean Si–H stretch of SiH on Si.", "r²SCAN+rVV10": 2021.0, "rev-vdW-DF2": 1939.0, "PBEsol": 1936.0}], "agreement": {"margin": 10.0, "all methods": {"on_each_member's_sign": {"agree": 2, "disagree": 0}, "on_each_pair's_order": {"agree": 0, "disagree": 0, "too_close_to_tell": 1}}, "rev-vdW-DF2 against r²SCAN+rVV10": {"on_each_member's_sign": {"agree": 2, "disagree": 0}, "on_each_pair's_order": {"agree": 0, "disagree": 0, "too_close_to_tell": 1}, "mean_difference": -82.0, "mean_absolute_difference_as_percent_of_the_mean_size": 4.1, "mean_absolute_difference_in_changes_between_members_as_percent_of_their_mean_size": null}, "PBEsol against r²SCAN+rVV10": {"on_each_member's_sign": {"agree": 2, "disagree": 0}, "on_each_pair's_order": {"agree": 0, "disagree": 0, "too_close_to_tell": 1}, "mean_difference": -85.0, "mean_absolute_difference_as_percent_of_the_mean_size": 4.2, "mean_absolute_difference_in_changes_between_members_as_percent_of_their_mean_size": null}}}]}